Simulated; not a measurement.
{"material": "amorphous SiO₂/largely crystalline HfO₂ with an oxide layer of V", "family": "dipole layers between amorphous silica and largely crystalline hafnia", "design": {"dopant": "V", "codopant": null, "share": 50}, "added_cations_1e14_per_cm2": {"V": 7.26}, "method": "Learned potentials made this structure. NEP89 quenched the two films, and PET-MAD relaxed them, and then, with every mass set to 25 u, melted the middle of the stack at 5000 K, held it at 3200 K for 4.5 ps, cooled it to 1400 K in 9 ps and then to 100 K, and relaxed it. r²SCAN at 500 eV (PAW, Γ point, dipole correction) then relaxed it for up to 12 steps, towards 0.12 eV/Å. Atoms tagged 0 stayed where the potentials put them, and those tagged 2 moved as one body. The undoped stacks' and crystalline oxides' values were calculated beforehand in the DFT code, with the same PAW files. A threshold shift is the vacuum step of a blank, which is the same stack with a layer of HfO₂, less this stack's.", "check_against_measurements": "This method missed its check: for six elements, differences between mean shifts were 0.32 V off, where 0.25 was allowed and predicting no change gives 0.44. That supports a large change's direction, and not its size. The other quantities are unchecked. No measured shift was compared for V.", "limits": "There is no silicon channel, gate metal or fixed charge, and the layer was put at the interface by hand. The potentials have no explicit long-range electrostatics. PET-MAD's energies favour large dipoles more than r²SCAN's do, so it probably exaggerates differences between layers. The slab's free faces can set its gap. The melt's height is fixed by an assumed volume for each oxide, which the added thickness mostly repeats.", "note": "This is one small glass. Its step scatters from glass to glass by 0.6 to 1.2 V, depending on the layer, so only the mean of many is a prediction. A state's shares are as the DFT code divides it among the atoms, and another division would give other shares.", "zero_of_the_shifts": "The blank only adds HfO₂ to HfO₂, which should shift nothing, yet its vacuum step lies 0.26 ± 0.05 V from that of the stack with no layer, for an unknown cause. So the zero of these shifts is unsure by about that much, and those from the blank were mostly more negative than the measured ones.", "threshold_shift_of_all_cells_V": {"mean": -0.254, "standard_error": 0.067, "cells": 125, "mean_from_the_stack_with_no_layer": 0.003}, "r2SCAN": {"vacuum_step_hafnia_less_silica_eV": -0.444, "slab_gap_eV": 1.202, "highest_filled_state_shares": {"Si": 0.0, "O": 0.95, "Hf": 0.05, "V": 0.0}, "lowest_empty_state_shares": {"Si": 0.02, "O": 0.24, "Hf": 0.02, "V": 0.71}, "threshold_shift_V": -1.082, "largest_force_left_eV_per_angstrom": 1.022, "dopants": {"V": {"effective_coordination_number": 3.82, "oxygen_bond_angstrom": 1.719, "share_of_its_oxygens_on_Si": 0.29, "share_of_its_oxygens_on_Hf": 0.58}}, "Si_O_Si_bridges": 40, "oxygens_on_one_Si": 16, "O_O_bonds": 0}, "structure_from_the_learned_potentials": {"cell_angstrom": [10.5, 10.5, 30.0], "elements": "Si Si O O Si O Si O Si Si O O O O O O Si O O Si O O Si O O O O O Si O O O O Si O O Si Si O O Si O Si Si O O Si Si O O O O O O Si O O O O O O O Si O O Si O Si Si O O Si O O O Hf Hf O Hf Hf O Hf Hf O O O O O O Hf O O O O O O O O O Hf Hf O O O Hf Hf O O O Hf O O O O Hf O Hf O O Hf Hf O Hf Hf Hf Hf O O O O O Hf O Hf O O O O O Hf O O O Hf O O V O O O O O O O O V V O V O O V V O O O O O V O O V", "tags": "1010111100011110001000011011000000011001111000111010100111000110000100011122122211121221221112212221211211121222212111221211212111222211212111221111111111111111111111111111", "positions_angstrom": [[0.037, 4.399, 11.624], [3.743, 7.962, 6.204], [1.315, 6.981, 13.84], [6.683, 7.696, 8.099], [0.172, 7.279, 12.721], [1.115, 7.638, 9.557], [7.736, 7.293, 13.295], [2.742, 5.649, 9.263], [7.82, 4.75, 7.257], [2.595, 2.684, 7.533], [5.491, 1.182, 6.37], [0.919, 0.215, 16.326], [6.099, 6.32, 10.594], [7.095, 8.436, 12.341], [8.684, 8.166, 10.344], [7.615, 5.301, 8.775], [2.109, 6.927, 8.513], [10.08, 1.79, 8.37], [6.216, 10.0, 15.061], [6.416, 6.373, 8.983], [4.412, 10.348, 8.332], [3.906, 3.559, 7.852], [4.159, 0.345, 6.796], [2.996, 6.936, 15.99], [6.908, 7.434, 14.669], [9.396, 4.462, 7.093], [4.15, 3.922, 10.355], [4.801, 1.352, 10.831], [6.806, 7.455, 6.487], [1.114, 6.364, 7.381], [6.284, 1.548, 8.867], [2.072, 2.208, 8.969], [2.573, 7.153, 5.352], [4.028, 4.717, 8.973], [5.128, 5.672, 8.32], [0.06, 3.793, 10.112], [10.168, 8.402, 9.593], [6.64, 1.864, 7.301], [7.368, 5.939, 6.231], [3.883, 2.909, 12.774], [0.05, 2.56, 19.562], [9.396, 3.802, 12.636], [1.772, 6.188, 15.202], [9.496, 8.738, 6.559], [3.752, 9.564, 5.904], [1.523, 3.654, 6.86], [7.635, 9.202, 11.038], [0.546, 2.309, 9.564], [6.358, 9.775, 10.207], [0.493, 5.216, 5.164], [7.582, 5.782, 12.68], [6.892, 3.44, 7.024], [7.017, 3.402, 14.525], [9.544, 8.254, 8.12], [1.056, 6.641, 5.789], [9.307, 7.486, 13.57], [0.328, 8.563, 11.741], [0.07, 9.967, 9.787], [3.296, 7.754, 7.768], [2.926, 1.389, 6.643], [8.011, 1.134, 6.904], [2.542, 4.815, 14.657], [4.791, 2.891, 11.408], [10.473, 7.84, 5.607], [5.292, 7.533, 5.871], [9.605, 1.288, 6.876], [10.063, 10.273, 6.494], [5.386, 0.437, 9.58], [0.107, 3.94, 6.156], [7.954, 8.522, 6.017], [10.096, 2.412, 5.767], [6.144, 5.386, 11.967], [5.872, 2.359, 21.125], [3.379, 9.528, 21.028], [1.913, 4.069, 23.019], [8.632, 0.568, 24.401], [7.071, 2.499, 19.371], [4.631, 7.574, 22.826], [3.386, 0.57, 24.411], [6.046, 2.32, 23.3], [3.004, 2.029, 16.969], [1.808, 0.381, 20.468], [10.355, 0.782, 14.846], [9.883, 4.072, 22.815], [0.982, 1.363, 18.762], [9.882, 0.571, 22.819], [4.682, 2.324, 24.777], [5.966, 9.232, 21.184], [4.631, 0.574, 22.823], [0.799, 5.82, 23.301], [5.688, 4.193, 19.272], [0.573, 6.074, 21.199], [0.43, 0.074, 13.132], [9.88, 7.572, 22.816], [1.912, 7.572, 23.021], [6.804, 2.813, 17.293], [9.93, 2.323, 24.775], [7.49, 9.321, 24.825], [7.489, 5.816, 24.83], [9.426, 6.227, 17.296], [6.046, 9.32, 23.303], [8.803, 10.046, 15.196], [3.967, 0.553, 13.901], [2.239, 2.321, 24.836], [4.905, 6.764, 14.88], [4.862, 0.486, 20.782], [5.858, 6.029, 21.082], [2.24, 9.321, 24.835], [2.831, 4.028, 19.24], [3.384, 7.57, 24.412], [7.161, 0.57, 23.009], [4.632, 4.078, 22.825], [1.911, 0.57, 23.022], [2.863, 10.166, 18.711], [0.799, 2.32, 23.304], [3.352, 1.799, 20.644], [1.624, 5.566, 19.599], [3.426, 9.925, 16.354], [9.931, 9.317, 24.775], [8.635, 7.567, 24.402], [4.143, 3.884, 20.629], [7.488, 2.318, 24.824], [3.718, 8.28, 17.589], [4.106, 7.605, 20.756], [0.798, 9.32, 23.304], [9.908, 7.779, 20.641], [7.162, 4.07, 23.01], [0.747, 9.236, 21.096], [8.777, 9.346, 20.169], [7.962, 4.396, 20.402], [7.158, 7.568, 23.017], [3.384, 4.07, 24.412], [9.93, 5.818, 24.772], [8.634, 4.068, 24.4], [7.305, 9.7, 17.442], [0.676, 2.115, 21.035], [4.681, 5.821, 24.787], [8.982, 2.116, 19.402], [2.238, 5.821, 24.832], [7.05, 9.094, 19.392], [8.622, 7.756, 16.544], [3.278, 5.737, 21.023], [4.683, 9.323, 24.781], [6.044, 5.818, 23.308], [0.453, 1.511, 10.996], [5.505, 4.992, 16.054], [2.226, 0.724, 17.375], [10.499, 6.008, 11.702], [0.2, 4.081, 19.052], [8.598, 4.948, 15.567], [7.858, 7.055, 19.643], [5.306, 7.876, 16.518], [9.387, 2.506, 15.007], [1.518, 2.247, 14.291], [1.496, 4.007, 12.266], [6.953, 5.508, 19.808], [2.415, 3.416, 13.578], [2.743, 7.249, 19.059], [8.594, 3.793, 14.251], [7.614, 5.242, 17.802], [5.148, 8.123, 19.079], [10.356, 10.424, 11.51], [4.45, 9.875, 14.824], [10.494, 6.928, 18.844], [5.055, 5.82, 13.066], [4.18, 8.403, 13.973], [6.165, 3.744, 11.734], [6.282, 0.613, 19.312], [6.932, 4.26, 16.438], [8.611, 10.453, 11.578], [0.565, 5.893, 16.2], [7.53, 9.116, 15.896]]}, "structure_after_r2SCAN": {"cell_angstrom": [10.5, 10.5, 30.0], "elements": "Si Si O O Si O Si O Si Si O O O O O O Si O O Si O O Si O O O O O Si O O O O Si O O Si Si O O Si O Si Si O O Si Si O O O O O O Si O O O O O O O Si O O Si O Si Si O O Si O O O Hf Hf O Hf Hf O Hf Hf O O O O O O Hf O O O O O O O O O Hf Hf O O O Hf Hf O O O Hf O O O O Hf O Hf O O Hf Hf O Hf Hf Hf Hf O O O O O Hf O Hf O O O O O Hf O O O Hf O O V O O O O O O O O V V O V O O V V O O O O O V O O V", "tags": "1010111100011110001000011011000000011001111000111010100111000110000100011122122211121221221112212221211211121222212111221211212111222211212111221111111111111111111111111111", "positions_angstrom": [[0.127, 4.409, 11.585], [3.743, 7.962, 6.204], [1.356, 7.048, 13.794], [6.683, 7.696, 8.099], [0.208, 7.288, 12.668], [1.133, 7.67, 9.537], [7.782, 7.239, 13.218], [2.74, 5.648, 9.261], [7.82, 4.75, 7.257], [2.595, 2.684, 7.533], [5.491, 1.182, 6.37], [1.478, 0.278, 16.364], [6.071, 6.343, 10.571], [7.111, 8.427, 12.334], [8.675, 8.187, 10.324], [7.615, 5.301, 8.775], [2.109, 6.927, 8.513], [10.08, 1.79, 8.37], [6.762, 9.87, 15.173], [6.416, 6.373, 8.983], [4.412, 10.348, 8.332], [3.906, 3.559, 7.852], [4.159, 0.345, 6.796], [3.085, 7.102, 15.859], [7.012, 7.285, 14.613], [9.396, 4.462, 7.093], [4.15, 3.921, 10.355], [4.793, 1.353, 10.818], [6.806, 7.455, 6.487], [1.114, 6.364, 7.381], [6.284, 1.548, 8.867], [2.072, 2.208, 8.969], [2.573, 7.153, 5.352], [4.028, 4.717, 8.973], [5.128, 5.672, 8.32], [0.111, 3.837, 10.063], [10.179, 8.416, 9.605], [6.64, 1.864, 7.301], [7.368, 5.939, 6.231], [3.983, 2.94, 12.777], [0.18, 2.909, 19.334], [9.522, 3.753, 12.586], [1.864, 6.284, 15.155], [9.496, 8.738, 6.559], [3.752, 9.564, 5.904], [1.523, 3.654, 6.86], [7.658, 9.223, 11.057], [0.548, 2.331, 9.547], [6.389, 9.805, 10.217], [0.493, 5.216, 5.164], [7.659, 5.778, 12.51], [6.892, 3.44, 7.024], [7.111, 3.281, 14.452], [9.544, 8.254, 8.12], [1.056, 6.641, 5.789], [9.342, 7.478, 13.498], [0.32, 8.563, 11.671], [0.071, 9.995, 9.784], [3.296, 7.754, 7.768], [2.926, 1.389, 6.643], [8.011, 1.134, 6.904], [2.659, 4.928, 14.593], [4.845, 2.895, 11.376], [10.473, 7.84, 5.607], [5.292, 7.533, 5.871], [9.605, 1.288, 6.876], [10.063, 10.273, 6.494], [5.39, 0.434, 9.58], [0.107, 3.94, 6.156], [7.954, 8.522, 6.017], [10.096, 2.412, 5.767], [6.193, 5.375, 11.909], [6.026, 2.69, 20.892], [3.422, 9.906, 21.0], [2.083, 4.444, 22.881], [8.802, 0.943, 24.263], [7.227, 2.844, 19.128], [4.801, 7.948, 22.687], [3.556, 0.945, 24.272], [6.217, 2.694, 23.162], [3.289, 2.422, 16.696], [1.988, 0.903, 20.43], [10.828, 0.7, 14.865], [10.053, 4.447, 22.676], [1.229, 1.768, 18.597], [10.052, 0.946, 22.68], [4.852, 2.698, 24.639], [5.987, 9.589, 21.051], [4.802, 0.948, 22.684], [0.969, 6.195, 23.162], [5.714, 4.524, 19.082], [0.777, 6.393, 21.075], [0.675, 0.048, 13.057], [10.051, 7.946, 22.677], [2.082, 7.947, 22.882], [6.609, 2.712, 17.111], [10.1, 2.697, 24.637], [7.66, 9.696, 24.686], [7.659, 6.191, 24.691], [9.642, 5.992, 17.444], [6.217, 9.695, 23.164], [9.478, 9.77, 15.248], [4.77, 0.773, 13.994], [2.409, 2.695, 24.698], [5.052, 6.771, 14.826], [4.97, 0.843, 20.558], [6.037, 6.38, 20.963], [2.41, 9.696, 24.697], [2.879, 4.31, 19.191], [3.554, 7.945, 24.274], [7.331, 0.945, 22.871], [4.802, 4.452, 22.687], [2.082, 0.945, 22.884], [3.55, 11.102, 18.862], [0.969, 2.694, 23.166], [3.477, 2.28, 20.832], [1.815, 5.944, 19.465], [3.973, 10.164, 16.451], [10.101, 9.691, 24.637], [8.806, 7.941, 24.263], [4.257, 4.225, 20.562], [7.658, 2.692, 24.686], [3.935, 8.399, 17.407], [4.175, 8.068, 20.701], [0.968, 9.694, 23.165], [10.208, 8.133, 20.577], [7.332, 4.445, 22.872], [0.864, 9.707, 20.901], [8.66, 9.221, 20.358], [8.045, 4.676, 20.213], [7.328, 7.943, 22.879], [3.554, 4.445, 24.273], [10.1, 6.192, 24.634], [8.805, 4.442, 24.262], [7.993, 9.695, 17.452], [0.755, 2.566, 20.842], [4.851, 6.196, 24.648], [9.148, 2.402, 19.121], [2.408, 6.196, 24.693], [7.116, 9.303, 19.261], [8.785, 7.441, 16.405], [3.446, 6.134, 20.839], [4.853, 9.697, 24.643], [6.214, 6.192, 23.17], [0.428, 1.558, 10.985], [5.67, 4.997, 15.936], [2.646, 1.157, 17.383], [10.564, 6.011, 11.66], [0.249, 4.45, 18.78], [8.931, 4.664, 15.402], [7.699, 7.143, 18.969], [5.491, 7.668, 16.599], [9.452, 2.12, 14.86], [1.685, 2.331, 14.285], [1.602, 4.044, 12.219], [6.948, 5.755, 19.635], [2.543, 3.518, 13.541], [2.775, 7.697, 18.926], [8.756, 3.521, 14.185], [7.918, 4.776, 17.65], [5.202, 8.51, 18.993], [10.408, 10.453, 11.503], [5.027, 10.026, 14.922], [10.542, 7.154, 18.767], [5.123, 5.808, 13.027], [4.532, 8.607, 14.09], [6.228, 3.737, 11.646], [6.528, 0.852, 19.175], [7.005, 4.073, 16.225], [8.661, 10.441, 11.633], [0.738, 5.932, 16.219], [8.134, 8.975, 15.948]]}, "run_times": ["melt and quench of 2 cells with the learned potential PET-MAD, 64 runs (172 atoms): 2,081 to 5,936 s each on 4 vCPUs (AMD EPYC, Intel Xeon).", "r²SCAN relaxation, 128 runs (172 atoms): 104 to 733 s each on 16 vCPUs (AMD EPYC, Intel Xeon).", "HSE06 single point, 4 runs (172 atoms): 557 to 805 s each on 16 vCPUs (AMD EPYC)."]}